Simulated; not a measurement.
{"formula": "Pd5Ag2Au5", "space_group": "C2/m", "property": "relaxed structure and formation energy", "method": {"name": "r²SCAN", "program": "dft", "known_error": "On alloys and other crystals with few anions or none in our tests, it missed measured formation enthalpies by 0.05 eV per atom and volumes by 1.5% on average. Its competing phases and elements may have used any of our builds. Put on one zero, their energies agreed within 0.13 meV per atom in nine of ten, but about one magnetic run in fifty ended in another state."}, "notes": ["A learned potential took the relaxation's first steps, and DFT finished it. No distortion of lower symmetry was looked for, except any that an order of spins or orbitals brings, so the crystal may be unstable against one.", "The values with spin–orbit coupling rest on a further run, with no atom moved. All the others leave it out.", "The hull is built from a list of measured and predicted phases of these elements, in the same method. Most of those were relaxed by a learned potential and then loosely by DFT, which in a few left the potential's cell as it was.", "In our tests the cohesive energies of 22 transition metals missed by 0.4 eV per atom on average, and a compound carries its elements' errors in proportion.", "The states at the Fermi level are averaged over about 0.1 eV.", "A label such as Pd1 counts that element's sites, in the structure's order.", "The formation energy is relative to fcc Pd (ferromagnetic in r²SCAN, unlike the real metal; the moments lower that metal by about 10 meV per Pd atom), fcc Ag and fcc Au.", "Our list of phases has no other structure of this formula, so none was compared."], "structure": {"cell": {"a": 12.147, "b": 3.98, "c": 9.104, "beta": 117.09}, "sites": [["Pd", "2a", 0, 0, 0], ["Pd", "4i", 0.0848, 0, 0.7491], ["Pd", "4i", 0.1665, 0, 0.4994], ["Ag", "4i", 0.4176, 0, 0.7475], ["Au", "2d", 0, 0.5, 0.5], ["Au", "4i", 0.2495, 0, 0.2542], ["Au", "4i", 0.3354, 0, 0.0012]], "relaxed_in": "r²SCAN", "before_relaxation": {"source": "a calculated one from the Alexandria database", "space_group": "C2/m", "cell": {"a": 12.244, "b": 4.038, "c": 9.172, "beta": 117.04}, "sites": [["Pd", "2a", 0, 0, 0], ["Pd", "4i", 0.0844, 0, 0.7488], ["Pd", "4i", 0.1665, 0, 0.4995], ["Ag", "4i", 0.4174, 0, 0.7477], ["Au", "2d", 0, 0.5, 0.5], ["Au", "4i", 0.2498, 0, 0.2539], ["Au", "4i", 0.3352, 0, 0.0012]]}}, "values": {"formation_energy_eV_per_atom": -0.108, "energy_above_hull_meV_per_atom": 10, "cohesive_energy_eV_per_atom": 3.72, "band_gap_eV": 0.0, "states_at_fermi_level_per_eV_per_atom": 0.39, "unenhanced_sommerfeld_coefficient_mJ_per_K2_per_mol_of_atoms": 0.93, "density_g_per_cm3": 14.68, "volume_Å3_per_atom": 16.33, "magnetic_order": "none", "formation_energy_with_spin_orbit_eV_per_atom": -0.112, "band_gap_with_spin_orbit_eV": 0.0, "states_at_fermi_level_with_spin_orbit_per_eV_per_atom": 0.41, "dimensions_of_bonding": 3, "is_polar": false, "nearest_neighbours_Å": {"Pd–Ag": 2.82, "Pd–Au": 2.82}, "neighbours": {"Pd1": "6 Au (4 at 2.82 and 2 at 2.86 Å), 4 Ag at 2.86 Å and 2 Pd at 2.90 Å [cuboctahedron]", "Pd2": "7 Au (2 at 2.83, 4 at 2.84 and 1 at 2.86 Å), 2 Ag at 2.84 Å and 3 Pd (1 at 2.85, 1 at 2.86 and 1 at 2.90 Å) [cuboctahedron]", "Pd3": "5 Au (2 at 2.82 and 3 at 2.84 Å), 3 Ag (2 at 2.82 and 1 at 2.85 Å) and 4 Pd (2 at 2.84, 1 at 2.85 and 1 at 2.86 Å) [cuboctahedron]", "Ag": "7 Pd at 2.82 to 2.86 Å and 5 Au at 2.83 to 2.90 Å [cuboctahedron]", "Au1": "8 Pd (4 at 2.83 and 4 at 2.84 Å), 2 Au at 2.84 Å and 2 Ag at 2.85 Å [cuboctahedron]", "Au2": "6 Pd (2 at 2.82, 3 at 2.84 and 1 at 2.86 Å), 2 Ag at 2.84 Å and 4 Au (1 at 2.84, 2 at 2.87 and 1 at 2.93 Å) [cuboctahedron]", "Au3": "5 Pd (2 at 2.82, 2 at 2.84 and 1 at 2.86 Å), 2 Ag at 2.83 and 2.90 Å and 5 Au (4 at 2.87 and 1 at 2.93 Å) [cuboctahedron]"}, "shortest_distances_of_other_pairs_Å": {"Ag–Ag": 3.98}, "lowest_mixture_of_other_formulas": [{"formula": "Pd5Ag2Au4", "space_group": "P-1", "share_of_atoms": 0.611, "formation_energy_eV_per_atom": -0.114, "structure_is_from": "Alexandria"}, {"formula": "Pd2AgAu3", "space_group": "Fddd", "share_of_atoms": 0.333, "formation_energy_eV_per_atom": -0.126, "structure_is_from": "Alexandria"}, {"formula": "PdAu", "space_group": "I4_1/amd", "share_of_atoms": 0.056, "formation_energy_eV_per_atom": -0.111, "structure_is_from": "our own calculations"}], "energy_above_that_mixture_meV_per_atom": 10}, "notes_on_the_results": {"notes": ["The relaxed crystal is itself among the listed phases, one from Alexandria.", "No lower state came from starting with parallel or opposed spins."]}, "run_times": {"relaxation_and_ground_state": ["The learned potential PET-MAD, first guess at the structure, which DFT may not use (12 atoms): 8 s on 4 vCPUs (AMD EPYC).", "r²SCAN single point, 2 runs (12 atoms): 12 s (144 k-points, light settings) and 32 s (54 k-points, spin-polarised) on 4 vCPUs.", "r²SCAN single point, 9 runs (12 atoms): from 5 s (144 k-points, spin-polarised, light settings) to 44 s (480 k-points) on 16 vCPUs, summing to 2.7 min.", "r²SCAN relaxation (12 atoms, 240 k-points, 5 steps): 22 s on 16 vCPUs (Intel Xeon).", "r²SCAN single point with band energies (12 atoms, 240 k-points, bands at 314 k-points): 37 s on 16 vCPUs (Intel Xeon).", "r²SCAN single point with density of states (12 atoms, 108 k-points, 864-point k-mesh for the density of states): 11 s on 16 vCPUs (AMD EPYC).", "r²SCAN+SOC single point with density of states (12 atoms, 108 k-points, 864-point k-mesh for the density of states): 37 s on 16 vCPUs (AMD EPYC).", "Together these used 76 vCPU-minutes."]}}